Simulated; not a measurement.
{"material": "amorphous Zn₆₉W₁₉Ge₁₂ oxide", "nominal_atomic_percent": {"Ge": 4.8, "O": 60.0, "W": 7.6, "Zn": 27.6}, "how_its_cells_were_made": "The learned potential PET-MAD-S 1.6 cooled 6 melts of about 101 atoms (starting temperature 2200 to 4000 K) at 48 to 88 K/ps, with its pressure corrected to DFT's, to 45% of their starting temperature, and then to 300 K in a few ps. VASP, in r²SCAN+rVV10 without spin, then relaxed each glass's atoms and volume at 0 K. Springs kept the hot anions from pairing. So fast a quench leaves more disorder than a real glass has, and the composition may really crystallise or unmix.", "cell": "Number 4 of 6. One cell's values scatter about the glass's.", "atoms_in_the_cell": {"Ge": 4, "O": 60, "W": 8, "Zn": 28}, "structure": {"method": "A learned potential's quench, last relaxed in r²SCAN+rVV10 by our DFT code.", "cubic_cell_side_angstrom": 11.04, "positions_angstrom": {"Ge": [[8.9, 1.43, 3.73], [8.13, 2.62, 6.46], [7.33, 10.93, 9.89], [0.69, 5.27, 8.41]], "O": [[0.4, 9.81, 9.85], [10.65, 4.96, 9.81], [5.9, 3.25, 0.94], [7.65, 10.71, 8.16], [2.91, 8.93, 2.27], [4.08, 0.54, 3.78], [4.74, 7.78, 0.15], [9.2, 5.11, 0.92], [3.12, 5.59, 2.2], [5.19, 8.15, 7.47], [4.65, 7.08, 4.13], [1.56, 7.24, 0.23], [2.36, 5.14, 4.7], [4.95, 3.47, 3.88], [10.01, 9.26, 7.46], [0.85, 4.42, 1.73], [0.55, 4.28, 6.99], [7.2, 6.29, 10.88], [10.66, 0.38, 5.89], [1.1, 7.25, 3.25], [5.76, 9.21, 2.71], [2.11, 4.94, 9.39], [9.73, 6.6, 6.25], [5.26, 4.91, 9.15], [1.49, 1.25, 8.86], [4.12, 2.25, 9.65], [10.81, 4.91, 3.87], [3.83, 9.01, 5.39], [6.18, 9.61, 10.17], [10.13, 8.76, 4.74], [9.5, 7.41, 9.94], [1.52, 8.31, 6.04], [2.88, 8.74, 8.65], [10.61, 1.81, 3.73], [3.37, 2.32, 1.33], [0.55, 6.99, 8.05], [8.75, 10.64, 10.82], [5.22, 0.38, 1.02], [7.93, 1.38, 5.18], [8.24, 5.08, 8.7], [8.12, 8.16, 1.65], [6.18, 9.9, 5.43], [4.71, 0.26, 7.47], [8.51, 4.09, 5.55], [2.92, 10.66, 10.81], [6.49, 2.91, 7.07], [6.55, 1.43, 10.04], [8.44, 2.76, 2.65], [8.68, 11.0, 2.82], [10.5, 9.39, 1.59], [2.26, 0.46, 6.09], [5.9, 5.42, 6.08], [0.38, 1.07, 0.52], [9.2, 2.04, 7.66], [6.77, 5.31, 3.04], [1.23, 10.5, 3.73], [7.34, 7.62, 4.46], [3.57, 3.11, 7.01], [3.22, 6.33, 7.06], [1.87, 2.46, 4.44]], "W": [[3.44, 8.02, 7.04], [5.79, 8.47, 4.34], [10.68, 8.12, 6.3], [4.81, 1.99, 0.33], [8.87, 5.77, 10.22], [1.31, 0.22, 10.29], [0.97, 0.81, 4.83], [1.45, 5.49, 3.22]], "Zn": [[3.03, 1.3, 7.69], [4.23, 9.37, 10.06], [2.09, 3.69, 5.95], [1.11, 8.62, 1.62], [1.23, 5.26, 0.09], [6.16, 9.85, 7.37], [9.34, 8.8, 0.16], [5.35, 6.31, 10.24], [3.66, 4.06, 8.72], [5.06, 3.7, 5.82], [9.88, 0.22, 1.31], [6.63, 3.39, 2.75], [4.1, 10.45, 2.29], [10.25, 4.81, 5.71], [6.56, 5.0, 7.77], [4.73, 5.34, 3.39], [9.16, 9.08, 3.1], [2.25, 8.82, 4.16], [10.03, 3.86, 2.3], [5.72, 1.71, 8.33], [3.49, 2.28, 3.32], [7.36, 5.62, 4.91], [9.41, 0.14, 7.37], [1.17, 8.01, 9.55], [4.34, 0.04, 5.54], [7.78, 6.29, 1.83], [3.33, 7.27, 1.3], [6.42, 8.7, 0.87]]}}, "density": {"method": "The volume that VASP's r²SCAN+rVV10 gave after the learned potential's quench.", "known_error": "It was 4% from the measured density (root mean square) in 45 oxide glasses and dense films.", "g_per_cm3": 5.62}, "thermal_conductivity": {"method": "Calculated by the harmonic theory of Allen and Feldman, in r²SCAN+rVV10 without spin, by our plane-wave PAW DFT code. That relaxed the cell's atoms again at its volume, to 0.003 eV/Å, and found its force constants by perturbation theory, at 500 eV and Γ. They were interpolated to 4×4×4 wavevectors, with the long-ranged forces of the Born charges. A mode's diffusivity sums its couplings to the others by the heat flux, and we gave that sum's delta function a Gaussian's standard deviation of 0.98 meV, which is four spacings of the lower half of the modes. The modes have Bose–Einstein statistics, and the structure is frozen at every temperature. Anharmonicity, the long free paths of sound waves, any electrons' heat and a film's interfaces are left out.", "known_error": "It usually reads low, and it failed its check on films. For about 55 bulk oxide glasses at room temperature, it gave a median 0.8 of the measured value, and 0.65 to 1.1 for eight in ten. About a quarter of those were measured as diffusivities, which we multiplied by our own heat capacities. For 19 oxide and nitride films the median was 0.8 too, but that range was 0.5 to 1.6, and it predicted the changes between one laboratory's films no better than assuming none. In–Zn and In–Ga–Zn oxides read 0.45 to 0.75, and no oxide of Hf or Zr could be checked. Other temperatures are nearly unchecked, and the cold values can be much lower still, as Si₃N₄'s was at 100 K.", "at_300_k_w_per_m_k": 0.549, "along_x_y_and_z_at_300_k_w_per_m_k": [0.574, 0.462, 0.612], "by_temperature_w_per_m_k": {"100 K": 0.355, "150 K": 0.437, "200 K": 0.488, "250 K": 0.524, "300 K": 0.549, "400 K": 0.583, "500 K": 0.602, "600 K": 0.614}}, "dielectric_response": {"method": "Perturbation theory in r²SCAN+rVV10 by our DFT code, on a shifted 2×2×2 mesh, with the ions' part from the harmonic modes at Γ. One soft mode can dominate that part in a cell.", "known_error": "These weren't themselves checked against measurements. In 356 oxide cells both constants were a median 2% above those of a method in VASP, whose static constant erred by about 25% against measured oxides. That one was 1.6 to 1.8 times too high for five of nine films with much La or Zr, and only 0.4 to 0.6 of the four highest measured constants, those of Nb₂O₅, SrTa₂O₆, LaLuO₃ and a bismuth borate.", "electronic_dielectric_constant": 3.63, "static_dielectric_constant": 11.0, "mean_born_charges_e": {"Ge": 3.31, "O": -1.86, "W": 4.75, "Zn": 2.16}}, "run_times": ["r²SCAN+rVV10 relaxation, perturbation theory with a field and Allen–Feldman sums in our DFT code (100 atoms): 651 s on 16 vCPUs (AMD EPYC)."]}